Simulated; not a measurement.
{"title": "Selective deposition: a molecule's loss from a full layer of AcOH [acetic acid] on amorphous Ta₂O₅ with 4.7 OH per nm², by H₂O [water]", "notation": "A star marks what is bound to the surface. Where an atom or a bond is called the face's, it may be the layer's.", "scope": "Only a few sorts of loss were searched, and “the by-product” is whatever leaves the layer. No other isomer of what leaves was searched.", "series": [{"series": "Selective deposition: a molecule's loss from a layer of AcOH [acetic acid] on each surface, by H₂O [water]", "what_changes": "the surface"}, {"series": "Selective deposition: a molecule's loss from a layer of each inhibitor on amorphous Ta₂O₅ with 4.7 OH per nm², by H₂O [water]", "what_changes": "the inhibitor"}, {"series": "Selective deposition: a molecule's loss from a layer of AcOH [acetic acid] on amorphous Ta₂O₅ with 4.7 OH per nm², by each co-reactant", "what_changes": "the co-reactant"}], "method": {"slab": "The slab was cut from a glass that the learned potential PET-MAD-S 1.6 quenched from the melt, and that r²SCAN+rVV10 relaxed to zero stress. Its lower part is held, and carries three split water molecules. That potential placed the water, and annealed the slab, and r²SCAN+rVV10 then chose among several forms. It carries a layer of C₂H₃O₂ from AcOH, held by O–Ta bonds, in place of some of the face's OH (AcOH + OH* → C₂H₃O₂* + H₂O), with 5 in the cell, or 3.9 per nm². Learned potentials proposed that packing, and it's full by our own criterion. For each sort of loss up to three molecules were tried, from the half that the potential finds better held (or the nearest pairs, for a disulfide), and the easiest is given. A weaker one may go sooner, and the last ones later. For this record DFT relaxed all but the 49 held atoms of the slab's 127 (Ta₂₄C₁₀H₂₂O₇₁), in a periodic cell of 11.13 by 11.42 Å at 92° (1.27 nm²) that is 30 Å high.", "dft": "Plane-wave PAW DFT, with a cutoff of 540 eV (around which the plane waves fade out), the Γ point alone, Gaussian smearing of 0.01 eV and a dipole correction. Each gas is one molecule in a box, at the same cutoff. Structures were converged on r²SCAN+rVV10's own forces, to 0.03 eV/Å unless a doubt says otherwise, by our optimiser, in which a learned potential only chooses the next point. Each energy is then a single point with a search for lower electronic states, magnetic ones included. The values in HSE06-D3(BJ), optB88-vdW, rev-vdW-DF2 and ωB97M-V are such single points on r²SCAN+rVV10's structures, and not those methods' own minima or saddles.", "search_for_poses": "The bound state is the lowest unreacted one that the searches for reactions met, so only places near the reacting sites were tried.", "search_for_reactions": "The sorts of reaction were chosen by rule, from the molecule's groups and the face's sites. Each was searched with the potential PET-MAD (PET-MAD-S 1.6, learned from r²SCAN without spin), with D3(BJ) added, from many docked starts at a few sites of each kind, by climbing from half-made bonds and by driving them. DFT followed the likeliest paths of the likeliest sorts, going by their tops and by how firmly their products are held. A product is its own path's, and a lower one may lie at another site. A saddle has a negative curvature in DFT, and was followed down on both sides. No barrier was searched for between the gas, the bound state and a path's own start. A lower path, or another reaction altogether, may exist.", "warnings": "The optimiser's points go through the program's interface for dynamics, which can warn of a trajectory's energy whenever the search jumps to an unrelated structure. A real change of electronic state at a given structure shows against its single point, and is then listed as a doubt.", "states": "All of these are r²SCAN+rVV10's, unless a key names another method. An atom's number is its place in the cell, and a bonded neighbour is any atom within about 1.3 times the sum of the covalent radii, which at a saddle can be a mere contact. Energies count from the surface before the step, with any arriving gas far away. An imaginary wavenumber is from DFT's curvature along a direction that the optimiser's model gave, so its size is a lower limit. A slab's gap and edges are those of the whole thin slab at its k-points, surface states and underside included, so they aren't the material's own. Where a molecule has no bound empty level, its LUMO is a state of its box. The dipole is the whole cell's, and is positive where its positive end is on top. Lists of vibrations hold the other atoms still, and so can give a smaller imaginary one. Positions are those of the molecule and the atoms that hold it, with the vacuum along +z."}, "known_errors": ["This method's transition states missed our check against measurements: r²SCAN+rVV10 put 18 of 19, mostly of small molecules on silicon and metals, lower against the gas than experiments do, and was off by 0.38 eV on average (76% of their mean size, or 3.7 decades in a rate at 250 °C), and rev-vdW-DF2 by 0.30 eV (59%). A second check judged r²SCAN+rVV10's mean errors by pass marks that we fixed beforehand. Its measurements are mostly of small molecules, and its desorptions mostly of weakly bound ones, near 200 K. The 55 free-energy barriers to desorption from metals were 22% off, mostly too high, which passes, but is no better than guessing one value for all (rev-vdW-DF2 was 30% off, mostly too low, and misses). Without Au and Ag r²SCAN+rVV10's error is 32%, which would miss. The 31 on bare oxides and graphite were 18% off, which passes (rev-vdW-DF2 was 29% off, and misses). The 20 prefactors of desorption were 1.5 decades off, mostly too high, which only just passes, but is no better than guessing one value for all. The 16 free-energy barriers to a first reaction on metals were 26% off, mostly too low, which misses (rev-vdW-DF2 was 26% off, mostly too low, and misses). The 14 free-energy barriers to a layer's decomposition on metals were 51% off, mostly too high, which misses, and is no better than guessing one value for all (rev-vdW-DF2 was 50% off, and misses). The worst was four times too high, in a perfect layer that left its fragments no free site, and 3 more layers gave no value. The 10 chances that a precursor reacts at a collision were 4.2 decades off, too high in 8, which misses, and is no better than guessing one value for all (rev-vdW-DF2 was 4.0 decades off, too high in 8, and misses). About half of those references are our estimates from the dose that saturates a face, whereas the calculation is for its best site. The 12 chances that H₂ or CH₄ reacts at a collision with a metal were 1.6 decades off, too high in 12, which passes (rev-vdW-DF2 was 1.0 decades off, too high in 10, and passes). The 43 full layers' densities were 27% off, which misses. On metals the outcome was right for 42 of 43 molecules that react on heating, and 18 of 27 that leave whole, which misses. Another 5 of its slowest cases hadn't ended. No rate was checked for a precursor of Mo, Ru or Hf, on a native oxide, or for any precursor on a layer.", "Outside the rates, energies are electronic ones, extrapolated to no smearing, with no zero-point, thermal or entropy terms and no spin–orbit coupling. They hold for this slab and coverage, and the slab's size wasn't varied for this case.", "The layer is one small, perfect patch, and its neighbours' rearranging adds noise to every energy. A molecule beside a gap, a step or an earlier loss may go much sooner. One that has made further bonds to the face or to its neighbours, which this layer leaves out, may go much later.", "These are calculated steps on ideal slabs, and no forecast of whether or where a film grows, even where the methods agree. A rule that we built on such steps called 22 of 50 published cases of selective deposition rightly (44%), where always saying “no selectivity” gets 25.", "The Ta₂O₅ slab isn't in its lowest form. The values here count from the slab as it was prepared, unless they say otherwise."], "doubts": ["This is one patch of 1.3 nm² of one glass, whose sites differ from each other and from other patches'.", "Some of these results are doubtful; see the notes after them."], "binding": {"reference": "The binding counts from another form of the surface, 0.04 eV below the prepared one in r²SCAN+rVV10, which was met in this search, so that the surface's own rearrangement isn't taken for binding. “The surface alone” below is that form, whose levels and dipole can differ from the prepared one's.", "value": {"quantity": "adsorption energy, which is negative where it binds. With its sign turned it's the barrier to desorption, if none lies in the way of adsorption", "eV": {"r²SCAN+rVV10": -1.05, "HSE06-D3(BJ)": -1.08, "optB88-vdW": -1.02, "rev-vdW-DF2": -0.98, "ωB97M-V": -0.99}, "agreement": "The slab's 5 methods with dispersion agree on the sign, and span 0.10 eV, or 10% of r²SCAN+rVV10's value."}, "held_by": "1 bond between its O and the face's Ta and 1 hydrogen bond between its H and the face's O", "shortest_distances_Å": {"its O to the face's Ta": 2.23, "its H to the face's O": 1.57}, "its_most_stretched_bond": "O–H, by 6%", "states": {"the surface alone": {"bonded_neighbours_Å": {"Ta62": "O52 1.84, O67 1.85, O47 1.88, O71 1.89, O102 2.32", "O102": "C101 1.29, Ta62 2.32, Ta77 2.32"}, "bader_charges_e": {"Ta62": 2.96, "O102": -1.29}, "gap_eV": {"r²SCAN+rVV10": 3.76, "HSE06-D3(BJ)": 4.87}, "band_edges_from_the_vacuum_eV": {"r²SCAN+rVV10": {"highest_filled": -6.46, "lowest_empty": -2.7}, "HSE06-D3(BJ)": {"highest_filled": -7.22, "lowest_empty": -2.35}}, "dipole_e_Å": 0.54}, "the free molecule": {"bonded_neighbours_Å": {"O128": "H129 0.96, H130 0.96", "H130": "O128 0.96"}, "bader_charges_e": {"O128": -1.13, "H130": 0.57}, "homo_lumo_gap_eV": {"r²SCAN+rVV10": 7.22, "HSE06-D3(BJ)": 7.97}}, "the bound molecule": {"bonded_neighbours_Å": {"Ta62": "O67 1.87, O52 1.90, O71 1.90, O47 1.94, O51 2.20, O128 2.23", "O102": "C101 1.23", "O128": "H129 0.96, H130 1.02, Ta62 2.23", "H130": "O128 1.02"}, "bader_charges_e": {"Ta62": 3.02, "O102": -1.25, "O128": -1.24, "H130": 0.66, "sum over the atoms from the gas": 0.04}, "gap_eV": {"r²SCAN+rVV10": 3.75, "HSE06-D3(BJ)": 4.85}, "dipole_e_Å": 0.46}}, "vibrations": {"method": "r²SCAN+rVV10, harmonic, with imaginary wavenumbers written as negative", "moving_atoms": "H3O4", "zero_point_energy_less_the_reactants_eV": 0.13, "wavenumbers_per_cm": [3794, 2741, 2029, 1626, 1475, 1180, 1086, 1041, 1025, 958, 753, 523, 519, 480, 438, 358, 273, 270, 238, 210, 158]}, "positions_Å": "O47 8.16 -2.03 12.50; O51 10.50 -3.10 13.14; O52 10.24 -0.25 13.65; Ta62 9.13 -1.70 14.14; O67 7.80 -0.62 14.90; O71 8.99 -3.27 15.19; C101 8.07 -1.64 18.30; O102 9.21 -2.06 18.12; O128 10.37 -1.28 15.95; H129 10.67 -0.36 15.98; H130 9.95 -1.53 16.84"}, "reactions": [{"sort": "the group's replacement by the co-reactant", "equation": "C₂H₃O₂* + H₂O → AcOH + OH*", "reacting_bonds": {"where_the_path's_search_began": "at a Ta atom bonded to one C and seven O, for the first molecule that was tried", "bonds_to_form": ["H129–O103", "O128–Ta77"], "bonds_to_break": ["O128–H129"], "bonds_free_to_break_or_stay": ["C101–Ta77", "O102–Ta77", "O103–Ta77"]}, "outcome": "One saddle was found on the path.", "doubts": ["Some of these results are doubtful; see the notes after them."], "reference": "Its energies count from another form of the surface, 0.04 eV below the prepared one in r²SCAN+rVV10.", "values": [{"quantity": "barrier, from the bound molecule to the highest saddle", "eV": {"r²SCAN+rVV10": 0.38, "HSE06-D3(BJ)": 0.48, "optB88-vdW": 0.41, "rev-vdW-DF2": 0.44, "ωB97M-V": 0.42}, "agreement": "The slab's 5 methods with dispersion span 0.10 eV, or 26% of r²SCAN+rVV10's value."}, {"quantity": "energy of the highest saddle, from the reactants apart", "eV": {"r²SCAN+rVV10": -0.67, "HSE06-D3(BJ)": -0.6, "optB88-vdW": -0.61, "rev-vdW-DF2": -0.55, "ωB97M-V": -0.57}, "agreement": "The slab's 5 methods with dispersion agree on the sign, and span 0.12 eV, or 18% of r²SCAN+rVV10's value."}, {"quantity": "reaction energy with all the products on the surface, from the reactants apart", "eV": {"r²SCAN+rVV10": -0.74, "HSE06-D3(BJ)": -0.73, "optB88-vdW": -0.68, "rev-vdW-DF2": -0.61, "ωB97M-V": -0.7}, "agreement": "The slab's 5 methods with dispersion agree on the sign, and span 0.13 eV, or 18% of r²SCAN+rVV10's value."}, {"quantity": "reaction energy with the by-product in the gas, from the reactants apart", "eV": {"r²SCAN+rVV10": 0.22, "HSE06-D3(BJ)": 0.14, "optB88-vdW": 0.21, "rev-vdW-DF2": 0.1, "ωB97M-V": 0.26}, "agreement": "The slab's 5 methods with dispersion agree on the sign, and span 0.16 eV, or 73% of r²SCAN+rVV10's value."}, {"quantity": "desorption energy of the by-product, which includes the surface's relaxation afterwards, with no barrier searched for", "eV": {"r²SCAN+rVV10": 0.97, "HSE06-D3(BJ)": 0.87, "optB88-vdW": 0.89, "rev-vdW-DF2": 0.7, "ωB97M-V": 0.96}, "agreement": "The slab's 5 methods with dispersion agree on the sign, and span 0.27 eV, or 28% of r²SCAN+rVV10's value."}], "states": [{"state": "the path's start", "is": "a minimum", "energy_eV": -0.71, "lengths_Å": {"H129–O103": 1.42, "O128–Ta77": 2.16, "O128–H129": 1.05, "C101–Ta77": 3.35, "O102–Ta77": 2.46, "O103–Ta77": 3.64}}, {"state": "the saddle", "is": "a saddle", "energy_eV": -0.67, "lengths_Å": {"H129–O103": 1.16, "O128–Ta77": 2.08, "O128–H129": 1.24, "C101–Ta77": 3.41, "O102–Ta77": 2.63, "O103–Ta77": 3.61}, "angles_deg": {"O128–H129–O103": 167, "Ta77–O103–H129": 40, "H129–O128–Ta77": 114, "C101–Ta77–O128": 58, "O102–Ta77–O128": 68, "O103–Ta77–O128": 39}, "imaginary_wavenumber_per_cm": 191, "bonded_neighbours_Å": {"Ta77": "O69 1.85, O82 1.91, O67 1.96, O68 2.07, O128 2.08, O123 2.19, O102 2.63", "C101": "O103 1.27, O102 1.27, C100 1.48", "O102": "C101 1.27, Ta62 2.26, Ta77 2.63", "O103": "H129 1.16, C101 1.27", "O128": "H130 0.96, H129 1.24, Ta77 2.08", "H129": "O103 1.16, O128 1.24"}, "bader_charges_e": {"Ta77": 3.06, "C101": 1.63, "O102": -1.3, "O103": -1.23, "O128": -1.22, "H129": 0.65}, "gap_eV": {"r²SCAN+rVV10": 3.78, "HSE06-D3(BJ)": 4.89}, "dipole_e_Å": 0.48}, {"state": "the path's end", "is": "a minimum", "energy_eV": -0.74, "lengths_Å": {"H129–O103": 1.04, "O128–Ta77": 2.03, "O128–H129": 1.46, "C101–Ta77": 3.76, "O102–Ta77": 3.38, "O103–Ta77": 3.76}, "bonded_neighbours_Å": {"Ta77": "O69 1.87, O82 1.92, O67 1.95, O128 2.03, O68 2.05, O123 2.11", "C101": "O102 1.25, O103 1.30, C100 1.47", "O102": "C101 1.25, Ta62 2.22", "O103": "H129 1.04, C101 1.30", "O128": "H130 0.96, Ta77 2.03", "H129": "O103 1.04"}, "bader_charges_e": {"Ta77": 3.08, "C101": 1.62, "O102": -1.29, "O103": -1.23, "O128": -1.23, "H129": 0.66}, "gap_eV": {"r²SCAN+rVV10": 3.7, "HSE06-D3(BJ)": 4.8}, "dipole_e_Å": 0.41}, {"state": "the surface after the step", "is": "a minimum", "lengths_Å": {"O128–Ta77": 1.91}, "bonded_neighbours_Å": {"Ta77": "O82 1.89, O128 1.91, O67 1.93, O69 1.93, O68 2.12, O123 2.15", "O128": "H130 0.96, Ta77 1.91"}, "bader_charges_e": {"Ta77": 3.09, "O128": -1.18}, "gap_eV": {"r²SCAN+rVV10": 3.83, "HSE06-D3(BJ)": 4.93}, "band_edges_from_the_vacuum_eV": {"r²SCAN+rVV10": {"highest_filled": -6.72, "lowest_empty": -2.89}, "HSE06-D3(BJ)": {"highest_filled": -7.5, "lowest_empty": -2.57}}, "dipole_e_Å": 0.36, "other_bonds_since_the_reactants": "O51–Ta62 formed"}, {"state": "the leaving gas", "is": "a molecule of C₂H₄O₂", "lengths_Å": {"H129–O103": 0.97}, "bonded_neighbours_Å": {"C101": "O102 1.20, O103 1.36, C100 1.50", "O102": "C101 1.20", "O103": "H129 0.97, C101 1.36", "H129": "O103 0.97"}, "bader_charges_e": {"C101": 1.64, "O102": -1.23, "O103": -1.15, "H129": 0.59}, "homo_lumo_gap_eV": {"r²SCAN+rVV10": 6.05, "HSE06-D3(BJ)": 7.22}}], "vibrations_at_its_top": {"method": "r²SCAN+rVV10, harmonic, with imaginary wavenumbers written as negative", "moving_atoms": "C2H5O5Ta", "zero_point_energy_less_the_reactants_eV": 0.03, "wavenumbers_per_cm": [3841, 3218, 3150, 3043, 1728, 1646, 1478, 1440, 1429, 1367, 1250, 1044, 1036, 1018, 978, 893, 843, 792, 656, 586, 539, 520, 501, 455, 430, 304, 294, 269, 247, 231, 215, 203, 186, 181, 146, 135, 117, 86, -192]}, "positions_Å": {"the saddle": "Ta62 8.78 -1.37 14.17; O67 7.31 -0.31 14.48; O68 7.41 1.87 16.37; O69 5.16 0.86 15.06; Ta77 6.41 0.07 16.18; O82 5.84 -1.75 16.16; C100 10.96 0.72 16.47; C101 9.71 0.13 17.01; O102 8.95 -0.58 16.27; O103 9.38 0.40 18.20; H104 11.47 0.05 15.79; H105 11.61 1.04 17.28; H106 10.69 1.60 15.88; O123 4.73 0.46 17.53; O128 7.07 -0.18 18.14; H129 8.26 0.11 18.31; H130 6.44 0.09 18.81", "the surface after the step": "O67 7.88 -0.61 14.98; O68 7.38 1.88 16.42; O69 5.43 0.72 14.89; Ta77 6.54 -0.06 16.26; O82 5.75 -1.78 16.22; O123 4.91 0.56 17.50; O128 7.52 -0.33 17.89; H130 7.86 0.32 18.51"}, "notes_on_the_results": {"doubts": ["As the surface before the step was relaxed, Ta77–C101 and Ta77–O103 formed, so it may differ from its description.", "By the adsorbed complex, H92–O109 formed, and H92–O95 parted too. The energies include that."]}}], "rates": {"about": "Rates are by transition-state theory, from each named method's energies on r²SCAN+rVV10's structures, with a value for each temperature. The spread is the range of the methods' logarithms. rev-vdW-DF2 and optB88-vdW are close kin, so their agreement shows little. Gases are ideal, with their translation, rigid rotation, symmetry number and spin. Calculated vibrations are r²SCAN+rVV10's harmonic ones, of the whole molecule and of the surface's light atoms that it engages. A small imaginary one counts as real, and any under 50 cm⁻¹ is raised to that. Every site is taken to cover 0.2 nm², to match the calculated one, to ignore its neighbours and to trap each molecule that strikes it while it's empty. Desorption follows from that by detailed balance. “At once” marks a constant over kT/h, about 10¹³ s⁻¹, where this theory fails and no spread is given. A reaction's rate is how fast an unreacted site is converted for good, if that were its only reaction. A layer's group that leaves as a molecule counts as lost only once it's in the gas. The rate includes the wait for a molecule, so it can't exceed the collisions, and methods that all reach that limit may still differ on the barrier. Tunnelling, other conformers and a weakly bound molecule's free gliding are left out, so the spread isn't the whole error. These are single steps on an ideal face, and not rates of growth.", "celsius": [150, 250, 350, 450], "gas_pressure_Pa": 10, "log10_collisions_with_a_site_per_second": [4.8, 4.7, 4.7, 4.7], "the_whole_molecule": {"vibrations": "calculated", "entropy_of_adsorption_J_per_mol_K_at_250_C_and_1_bar": -159, "desorption": {"log10_prefactor_per_second_at_250_C": 16.8, "arrhenius_activation_energy_eV_at_250_C": {"r²SCAN+rVV10": 0.95, "rev-vdW-DF2": 0.88, "optB88-vdW": 0.91, "HSE06-D3(BJ)": 0.98, "ωB97M-V": 0.89}, "log10_rate_constant_per_second": {"r²SCAN+rVV10": [5.6, 7.7, 9.2, 10.2], "rev-vdW-DF2": [6.3, 8.3, 9.7, 10.7], "optB88-vdW": [5.9, 8.0, 9.4, 10.4], "HSE06-D3(BJ)": [5.2, 7.4, 8.9, 10.0], "ωB97M-V": [6.2, 8.3, 9.6, 10.6], "spread": [1.1, 0.9, 0.8, 0.7]}}, "log10_share_of_sites_taken_if_it_did_not_react": {"r²SCAN+rVV10": [-0.8, -3.0, -4.5, -5.5], "rev-vdW-DF2": [-1.6, -3.6, -5.0, -6.0], "optB88-vdW": [-1.2, -3.3, -4.7, -5.8], "HSE06-D3(BJ)": [-0.6, -2.7, -4.2, -5.3], "ωB97M-V": [-1.5, -3.5, -4.9, -5.9], "spread": [1.0, 0.9, 0.8, 0.7]}}, "reactions": [{"equation": "C₂H₃O₂* + H₂O → AcOH + OH*", "vibrations": "calculated", "over_its_transition_state_from_the_bound_molecule": {"log10_prefactor_per_second_at_250_C": 12.5, "arrhenius_activation_energy_eV_at_250_C": {"r²SCAN+rVV10": 0.3, "rev-vdW-DF2": 0.36, "optB88-vdW": 0.33, "HSE06-D3(BJ)": 0.4, "ωB97M-V": 0.34}, "log10_rate_constant_per_second": {"r²SCAN+rVV10": [9.0, 9.6, 10.1, 10.4], "rev-vdW-DF2": [8.3, 9.1, 9.6, 10.0], "optB88-vdW": [8.6, 9.4, 9.9, 10.2], "HSE06-D3(BJ)": [7.8, 8.7, 9.3, 9.7], "ωB97M-V": [8.5, 9.2, 9.8, 10.2], "spread": [1.2, 0.9, 0.8, 0.7]}}, "log10_reverse_rate_constant_per_second": {"r²SCAN+rVV10": [12.5, 12.5, 12.5, 12.6], "rev-vdW-DF2": [12.7, 12.7, 12.7, 12.7], "optB88-vdW": [12.5, 12.6, 12.6, 12.6], "HSE06-D3(BJ)": [11.8, 12.0, 12.1, 12.2], "ωB97M-V": [11.8, 12.0, 12.1, 12.2], "spread": [0.9, 0.7, 0.6, 0.5]}, "desorption_of_its_by_product": {"log10_prefactor_per_second_at_250_C": 19.1, "arrhenius_activation_energy_eV_at_250_C": {"r²SCAN+rVV10": 0.89, "optB88-vdW": 0.8, "HSE06-D3(BJ)": 0.79, "ωB97M-V": 0.88}, "log10_rate_constant_per_second": {"r²SCAN+rVV10": [8.5, 10.6, 11.9, 12.9], "rev-vdW-DF2": [11.7, "at once", "at once", "at once"], "optB88-vdW": [9.5, 11.4, 12.6, "at once"], "HSE06-D3(BJ)": [9.7, 11.6, 12.8, "at once"], "ωB97M-V": [8.6, 10.7, 12.0, 13.0], "spread": [3.2, null, null, null]}}, "log10_chance_that_a_colliding_molecule_reacts_before_it_leaves": {"r²SCAN+rVV10": [-0.6, -0.3, -0.2, -0.3], "rev-vdW-DF2": [0.0, -0.1, -0.4, -0.7], "optB88-vdW": [-0.5, -0.2, -0.2, -0.4], "HSE06-D3(BJ)": [-0.1, -0.1, -0.2, -0.5], "ωB97M-V": [-1.0, -0.5, -0.4, -0.6], "spread": [1.0, 0.4, 0.2, 0.4]}, "log10_rate_per_site_per_second": {"r²SCAN+rVV10": [4.1, 4.4, 4.5, 4.4], "rev-vdW-DF2": [4.7, 4.6, 4.3, 3.9], "optB88-vdW": [4.3, 4.5, 4.5, 4.2], "HSE06-D3(BJ)": [4.6, 4.6, 4.5, 4.2], "ωB97M-V": [3.8, 4.2, 4.3, 4.0], "spread": [0.9, 0.4, 0.2, 0.5]}}]}, "notes_on_the_results": {"doubts": ["The layer is crowded, in that its weakest molecule gains up to 0.5 eV less than a lone one in r²SCAN+rVV10. Any one molecule's loss can relieve that, so a fast loss may only thin the layer.", "The face has rearranged under the bound molecule, in that 2 of its Ta–O bonds parted. The binding includes that, and no barrier to it was searched for."]}, "run_times": ["r²SCAN+rVV10 relaxation, with the learned potential PET-MAD choosing the steps, 6 runs (122 to 130 atoms): 82 to 713 s each on 16 vCPUs (AMD EPYC, Intel Xeon).", "r²SCAN+rVV10 single point, with a search for lower electronic states, 9 runs (122 to 130 atoms): 114 to 316 s each on 16 vCPUs (AMD EPYC, Intel Xeon).", "r²SCAN+rVV10 relaxation of a molecule in the DFT code, with the learned potential PET-MAD choosing the steps, 2 runs (3 to 8 atoms): 14 to 28 s each on 8 vCPUs (AMD EPYC).", "r²SCAN+rVV10 single point of a molecule in the DFT code, with a search for lower electronic states, 2 runs (3 to 8 atoms): 15 to 26 s each on 8 vCPUs (AMD EPYC).", "search for the step's paths with the learned potential PET-MAD and D3(BJ) (130 atoms): 5,002 s on 32 vCPUs (AMD EPYC).", "r²SCAN+rVV10 search for saddles and their ends in the DFT code, with the learned potential PET-MAD choosing the steps (130 atoms): 909 s on 16 vCPUs (AMD EPYC).", "anneals by molecular dynamics, and relaxations with a learned potential, and not DFT (122 atoms): 65 s on one shared H100.", "rev-vdW-DF2 single point of a molecule in the DFT code, with a search for lower electronic states, 2 runs (3 to 8 atoms): 9 to 23 s each on 8 vCPUs (AMD EPYC).", "optB88-vdW single point of a molecule in the DFT code, with a search for lower electronic states, 2 runs (3 to 8 atoms): 16 to 21 s each on 8 vCPUs (AMD EPYC).", "HSE06-D3(BJ) single point of a molecule in the DFT code, with a search for lower electronic states, 2 runs (3 to 8 atoms): 10 to 25 s each on 8 vCPUs (AMD EPYC).", "ωB97M-V single point of a molecule in the DFT code, with a search for lower electronic states, 2 runs (3 to 8 atoms): 44 to 55 s each on 8 vCPUs (AMD EPYC).", "rev-vdW-DF2 single point, with a search for lower electronic states (127 atoms): 60 s on 16 vCPUs (AMD EPYC).", "optB88-vdW single point, with a search for lower electronic states (127 atoms): 106 s on 16 vCPUs (Intel Xeon).", "HSE06-D3(BJ) single point, with a search for lower electronic states (127 atoms): 915 s on 16 vCPUs (Intel Xeon).", "ωB97M-V single point, with a search for lower electronic states (127 atoms): 2,074 s on 16 vCPUs (AMD EPYC).", "rev-vdW-DF2 single points on 4 structures in the DFT code, with a search for lower electronic states (130 atoms): 254 s on 16 vCPUs (AMD EPYC).", "optB88-vdW single points on 4 structures in the DFT code, with a search for lower electronic states (130 atoms): 313 s on 16 vCPUs (Intel Xeon).", "HSE06-D3(BJ) single points on 4 structures in the DFT code, with a search for lower electronic states (130 atoms): 1,859 s on 16 vCPUs (AMD EPYC).", "ωB97M-V single points on 4 structures in the DFT code, with a search for lower electronic states (130 atoms): 7,403 s on 16 vCPUs (AMD EPYC).", "r²SCAN+rVV10 force constants by finite differences in the DFT code, 8 runs (122 to 130 atoms): 170 to 1,327 s each on 16 vCPUs (AMD EPYC, Intel Xeon).", "r²SCAN+rVV10 force constants by finite differences in the DFT code, 2 runs (3 to 8 atoms): 57 to 164 s each on 8 vCPUs (AMD EPYC)."]}